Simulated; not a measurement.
{"formula": "Na2CuV2O4F6·2H2O", "space_group": "P2_1/c", "property": "dielectric response", "method": {"name": "r²SCAN finite displacements for the vibrations and the Born charges, by forces and Berry phases, and HSE06 perturbation theory for the electronic permittivity, at 0 K, in its magnetic order", "program": "dft", "known_error": "In our tests of this method on magnetic insulators in which HSE06 gave a value, most of them with a U, the electronic permittivity was typically 5% from the measured one (12 crystals, whose mean errors reached 10%), and the static one typically 7% (15, many measured at room temperature, whose mean errors reached 21%), but no tested crystal was molecular or hydrogen-bonded."}, "notes": ["Perturbation theory here doesn't take r²SCAN with spin, so the electronic permittivity is HSE06's, on the same structure.", "Harmonic stretches of bonds to H lie several per cent above the real ones.", "Any group that turns in the real crystal, and would add to the static permittivity, is held here in one orientation.", "The indices and the reflectance, at normal incidence, hold well below the gap and above the vibrations, and the polarisability is by Clausius and Mossotti's relation. A single permittivity is a mean over directions, and the single index and the reflectance follow from the mean electronic permittivity. The principal indices are listed lowest first, and the birefringence is their spread.", "Tensors have x along a and y in the plane of a and b, and a Born tensor is that of the atom at its site's listed position, with a row for each direction of the field. An element's sites are numbered in the structure's order.", "The listed frequencies are harmonic, at Γ and transverse, with each degenerate set given once. Stability away from Γ wasn't calculated.", "The remaining notes are on the crystal's structure and ground state.", "r²SCAN can choose the wrong magnetic order, or give one to a crystal that really has none."], "caution": "Some of these results are doubtful; see the notes after them.", "values": {"static_permittivity": 7.61, "electronic_permittivity": 2.7, "ionic_permittivity": 4.91, "refractive_index": 1.64, "principal_refractive_indices": [1.555, 1.635, 1.733], "birefringence": 0.178, "reflectance_below_the_gap": 0.059, "electronic_polarisability_Å3_per_formula_unit": 18.8, "static_permittivity_tensor": [[6.76, 0, -1.15], [0, 8.76, 0], [-1.15, 0, 7.31]], "electronic_permittivity_tensor": [[2.67, 0, -0.02], [0, 3.0, 0], [-0.02, 0, 2.42]], "born_charges_e": [{"site": "Na", "mean": 1.19, "tensor": [[1.21, 0.05, 0], [0.1, 1.19, 0.01], [-0.05, 0.14, 1.18]]}, {"site": "Cu", "mean": 2.06, "tensor": [[1.84, -0.14, 0.18], [-0.62, 2.47, 0.39], [0.23, -0.2, 1.86]]}, {"site": "V", "mean": 3.93, "tensor": [[3.74, -0.54, 0.14], [-0.13, 4.51, 0.03], [-0.03, 0.01, 3.53]]}, {"site": "O1", "mean": -0.97, "tensor": [[-0.7, -0.03, -0.01], [-0.21, -1.04, -0.04], [-0.07, -0.07, -1.18]]}, {"site": "O2", "mean": -1.17, "tensor": [[-1.13, 0.69, 0.17], [1.07, -1.68, -0.11], [0.31, -0.25, -0.69]]}, {"site": "O3", "mean": -1.58, "tensor": [[-1.21, -0.92, -0.16], [-1.05, -2.69, -0.3], [-0.12, -0.32, -0.82]]}, {"site": "H1", "mean": 0.54, "tensor": [[0.36, 0.05, -0.08], [0.18, 0.72, -0.1], [-0.1, -0.27, 0.55]]}, {"site": "H2", "mean": 0.53, "tensor": [[0.62, 0.13, -0.01], [0.26, 0.48, -0.06], [0.07, -0.12, 0.49]]}, {"site": "F1", "mean": -1.1, "tensor": [[-0.84, -0.27, 0.34], [-0.17, -0.78, 0.46], [0.13, 0.32, -1.67]]}, {"site": "F2", "mean": -1.08, "tensor": [[-0.94, 0.01, -0.37], [0.1, -0.71, -0.41], [-0.22, -0.38, -1.59]]}, {"site": "F3", "mean": -1.33, "tensor": [[-2.03, -0.29, -0.09], [-0.3, -1.23, -0.12], [-0.03, -0.14, -0.73]]}], "infrared_active_frequencies_cm-1": [56, 71, 93, 107, 116, 117, 120, 126, 127, 142, 151, 152, 164, 166, 169, 174, 190, 192, 206, 219, 224, 231, 242, 249, 252, 255, 271, 291, 294, 319, 324, 328, 340, 345, 354, 360, 364, 369, 379, 387, 389, 412, 453, 453, 489, 515, 517, 594, 612, 716, 776, 813, 816, 848, 869, 993, 995, 1595, 1630, 3498, 3545, 3581, 3594], "permittivity_that_each_adds": [0.02, 0.03, 0.02, 0.18, 0.08, 0.28, 0.46, 0.24, 0.09, 0.05, 0.3, 0.13, 0.12, 0.05, 0.04, 0.3, 0.05, 0.05, 0.06, 0.13, 0.07, 0.23, 0.18, 0.01, 0.05, 0.0, 0.16, 0.12, 0.05, 0.03, 0.0, 0.05, 0.01, 0.01, 0.01, 0.01, 0.13, 0.02, 0.05, 0.0, 0.07, 0.0, 0.0, 0.03, 0.25, 0.02, 0.16, 0.03, 0.05, 0.1, 0.01, 0.04, 0.09, 0.03, 0.05, 0.03, 0.03, 0.01, 0.0, 0.0, 0.0, 0.01, 0.0], "other_optical_frequencies_cm-1": [70, 86, 86, 104, 106, 129, 143, 147, 150, 155, 163, 170, 192, 198, 204, 212, 213, 225, 226, 232, 236, 237, 242, 244, 262, 277, 283, 284, 312, 328, 334, 342, 358, 363, 367, 389, 390, 403, 403, 431, 438, 515, 525, 529, 548, 571, 710, 777, 823, 843, 844, 848, 1006, 1006, 1603, 1628, 3498, 3546, 3582, 3600], "highest_polar_longitudinal_frequency_cm-1": 3603}, "structure": {"cell": {"a": 8.105, "b": 5.248, "c": 10.224, "beta": 88.71}, "sites": [["Na", "4e", 0.4498, 0.0427, 0.836], ["Cu", "2a", 0, 0, 0], ["V", "4e", 0.2881, 0.5478, 0.995], ["O", "4e", 0.0413, 0.5845, 0.6909], ["O", "4e", 0.1379, 0.1355, 0.5362], ["O", "4e", 0.2021, 0.6729, 0.4516], ["H", "4e", -0.0143, 0.567, 0.2575], ["H", "4e", 0.1594, 0.6116, 0.7026], ["F", "4e", 0.3285, 0.0739, 0.3259], ["F", "4e", 0.3351, 0.6617, 0.1654], ["F", "4e", 0.4676, 0.2181, 0.5385]], "relaxed_in": "r²SCAN", "starting_structure": "a calculated one from the Materials Project"}, "ground_state": {"method": "r²SCAN", "program": "dft", "energy_above_hull_meV_per_atom": 0, "magnetic_order": "ferromagnetic", "kind_of_order_is_decided_in_this_method": false}, "notes_on_the_results": {"notes": ["Of the 4.91 that the ions add to the mean permittivity, 0.46 comes from the vibration at 120 cm⁻¹ (kinetic energy 45% Na, 27% F and 19% O). The lowest vibration that adds 0.1 or more is at 107 cm⁻¹ (41% Cu, 38% F and 11% O), and adds 0.18. The polar vibrations' mean frequency, weighted by what each adds and taken over inverse squares, is 174 cm⁻¹. That leaves out those under 107 cm⁻¹, which together add only 0.07.", "The lowest optical vibration's kinetic energy is 30% F, 27% V, 19% O and 17% Cu, and the highest one's 94% H.", "Where the gap without exact exchange is narrow or closed, as it is here, HSE06's electronic permittivity can be far off.", "The structure's symmetry forbids piezoelectricity.", "For comparison, the crystal was relaxed again and calculated wholly in PBEsol, with a U of 7 eV on Cu and 2.4 eV on V. Its volume there is 1.4% larger. Its gap on the k-mesh is then 2.25 eV. That gives a mean electronic permittivity of 2.98 and a static one of 8.19, with the lowest vibration at 51 cm⁻¹. That relaxation, and any run in PBEsol with phonons or Berry phases, count in this record's times, but not in its values.", "The remaining notes are on the crystal's structure and ground state.", "The magnetic order is undecided, since the lowest states are too close to rank with confidence.", "Without a U, the gap in r²SCAN of a compound with moments on an open d shell can be several times too narrow."]}, "run_times": {"this_property": ["r²SCAN finite-difference Γ-point phonons with their ground state (42 atoms, 48 k-points, spin-polarised): 18 min on 16 vCPUs (AMD EPYC).", "r²SCAN single point with Berry-phase polarisation, 64 runs (42 atoms, 140 k-points, spin-polarised): 69 s to 5.7 min each on 16 vCPUs, summing to 3.1 h.", "HSE06 single point (42 atoms, 24 k-points, spin-polarised): 2.0 min on 16 vCPUs (Intel Xeon).", "HSE06 DFPT permittivity and Born charges with their ground state (42 atoms, 24 k-points, further k-points of its own for the field's response, spin-polarised): 23 min on 32 vCPUs (Intel Xeon).", "PBEsol+U single point, 3 runs (42 atoms, spin-polarised): from 23 s (24 k-points) to 38 s (96 k-points) on 16 vCPUs (Intel Xeon), summing to 88 s.", "PBEsol+U search for the lowest filling of the orbitals (42 atoms, 8 k-points, spin-polarised, light settings): 3.7 min on 4 vCPUs (Intel Xeon).", "PBEsol+U relaxation (42 atoms, 24 k-points, spin-polarised, 8 steps): 44 s on 16 vCPUs (Intel Xeon).", "PBEsol+U single point with band energies, 3 runs (42 atoms, 96 k-points, spin-polarised): from 36 s (bands at 9 k-points) to 2.1 min (bands at 73 k-points) on 16 vCPUs (Intel Xeon), summing to 3.8 min.", "PBEsol+U DFPT Γ-point phonons, permittivity and Born charges with their ground state (42 atoms, 36 k-points, further k-points of its own for the field's response, spin-polarised): 9.5 min on 16 vCPUs (Intel Xeon).", "Together these used 72 vCPU-hours."]}}